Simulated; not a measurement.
{"formula": "Rb3Sc3PaS8", "space_group": "R-3m", "property": "effective masses", "method": {"name": "r²SCAN+rVV10 without spin–orbit coupling or phonons, as the bare bands' conductivity masses, averaged over each edge's carriers at 300 K", "program": "The DFT code and BoltzTraP2 26.3.1", "known_error": "We have no test on magnets or on bands as narrow as its holes', whose masses depend strongly on the functional, and whose real carriers often hop as small polarons."}, "notes": ["A carrier's mass is the harmonic mean over directions.", "The distance to the next band is the least at one k-point, among the states within 0.1 eV of the edge.", "A density-of-states mass is that of one band with both spins which would hold as many carriers.", "The moments are held in their order, which a real crystal may have lost at 300 K. Another order, even of nearly the same energy, can halve or double a heavy mass.", "Values are capped at 50 mₑ. A heavier mass is only rough, and the interpolation's noise can make it far too light.", "In reality an actinide's 5f bands are much changed by spin–orbit coupling and by correlation, which are left out, so the figures for any edge that is made of them are only a rough guide.", "The remaining notes are on the crystal's structure and ground state.", "Few compounds of Pa have been made, so a missing competing phase is likelier than usual.", "A partly filled 5f shell has several states in r²SCAN, and a calculation can end in one that is up to 0.1 eV per atom above the lowest, with another gap and another ranking of the magnetic orders.", "r²SCAN puts the filled 5f levels of protactinium too high and the empty ones too low, so the real gap may be much wider than r²SCAN's.", "With spin–orbit coupling a gap in r²SCAN+rVV10 is usually too narrow, so it needn't be nearer the real one than the gap without.", "r²SCAN+rVV10 can choose the wrong magnetic order, or give one to a crystal that really has none."], "caution": "Some of these results are doubtful; see the notes after them.", "structure": {"cell": {"a": 7.701, "c": 22.998}, "sites": [["Rb", "9d", 0.5, 0, 0.5], ["Sc", "9e", 0.5, 0, 0], ["Pa", "3a", 0, 0, 0], ["S", "6c", 0, 0, 0.2728], ["S", "18h", 0.1603, 0.8397, 0.6042]], "relaxed_in": "r²SCAN+rVV10", "starting_structure": "a calculated one from the Alexandria database"}, "values": {"electron_mass_mₑ": 0.89, "electron_masses_by_direction_mₑ": {"in the ab plane": 0.91, "along c": 0.87}, "electron_density_of_states_mass_mₑ": 0.53, "effective_density_of_conduction_states_at_300_K_per_cm3": 9.7e+18, "conduction_bottom_at": "Γ", "distance_to_the_next_conduction_band_of_its_spin_eV": 0.1, "distance_to_the_conduction_bottom_of_the_other_spin_eV": 0.08, "hole_mass_mₑ": 24, "hole_masses_by_direction_mₑ": {"in the ab plane": 18, "along c": "over 50"}, "hole_density_of_states_mass_mₑ": 7.3, "effective_density_of_valence_states_at_300_K_per_cm3": 4.9e+20, "valence_top_at": "Γ", "distance_to_the_next_valence_band_of_its_spin_eV": 2.21, "distance_to_the_valence_top_of_the_other_spin_eV": 2.14}, "ground_state": {"method": "r²SCAN+rVV10", "program": "dft", "energy_above_hull_meV_per_atom": 13, "magnetic_order": "ferromagnetic", "kind_of_order_is_decided_in_this_method": false}, "notes_on_the_results": {"notes": ["Spin–orbit coupling, which is left out, takes much of r²SCAN+rVV10's gap, so the real masses may be far from these, and even several times lighter.", "Holes, whose edge lies at Γ: 17.6 mₑ in the ab plane and 80 along c, with a harmonic mean of 23.8. Their density-of-states mass, that of one band with both spins which would hold as many carriers as all their valleys do, is 7.26 mₑ. At the edge's own wavevector, the next band of its spin lies 2.21 eV lower. Among the states within 0.1 eV of the edge, that vertical distance is no smaller. The other spin's edge lies about 2.14 eV lower.", "The gap of these bands, 0.13 eV, is well under HSE06's, 1.43, so their edges may be other states than the real ones, or have other shapes.", "The remaining notes are on the crystal's structure and ground state.", "The ground state's moments on protactinium are the spins alone, without the orbital moments that spin–orbit coupling brings. The real moments on protactinium, and their order, may be quite different, or they may vanish.", "The magnetic order is undecided, since the lowest states are too close to rank with confidence. The spins lie 7.7 Å or more apart and hardly couple, so they would be paramagnetic at all but the lowest temperatures."]}, "run_times": {"this_property": ["r²SCAN+rVV10 single point with band energies, 5 runs (15 atoms, 128 k-points, spin-polarised): from 19 s (bands at 24 k-points) to 66 s (bands at 320 k-points) on 16 vCPUs (Intel Xeon), summing to 3.2 min.", "BoltzTraP2, band interpolation and Boltzmann transport (15 atoms, 7 bands, 89 irreducible k-points): 5 s on 4 vCPUs (AMD EPYC).", "Together these used 52 vCPU-minutes."]}}